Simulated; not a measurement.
{"formula": "SrGa2Sn2", "space_group": "I4/mmm", "property": "relaxed structure and formation energy", "method": {"name": "r²SCAN", "program": "dft", "known_error": "On alloys and other crystals with few anions or none in our tests, it missed measured formation enthalpies by 0.05 eV per atom and volumes by 1.5% on average. Its competing phases and elements may have used any of our builds. Put on one zero, their energies agreed within 0.13 meV per atom in nine of ten, but about one magnetic run in fifty ended in another state."}, "notes": ["A learned potential took the relaxation's first steps, and DFT finished it. No distortion of lower symmetry was looked for, except any that an order of spins or orbitals brings, so the crystal may be unstable against one.", "The values with spin–orbit coupling rest on a further run, with no atom moved. All the others leave it out.", "The hull is built from a list of measured and predicted phases of these elements, in the same method. Most of those were relaxed by a learned potential and then loosely by DFT, which in a few left the potential's cell as it was.", "The states at the Fermi level are averaged over about 0.1 eV.", "The formation energy is relative to fcc Sr (ferromagnetic in r²SCAN, unlike the real metal; the moments lower that metal by about 8 meV per Sr atom), α-Ga and grey Sn.", "Our list of phases has no other structure of this formula, so none was compared.", "r²SCAN puts grey tin, the reference for Sn, about 0.1 eV per atom too far below white tin, the metal (against the real difference in Mehl et al., arXiv:2010.07168). So a metal's formation energy can be about 0.1 eV too high for each Sn atom, as our fit to measured intermetallics also finds, with a wide scatter. That changes its energy above the hull only where elemental Sn is a competing phase."], "values": {"formation_energy_eV_per_atom": -0.338, "energy_above_hull_meV_per_atom": 83, "cohesive_energy_eV_per_atom": 3.14, "band_gap_eV": 0.0, "states_at_fermi_level_per_eV_per_atom": 0.32, "unenhanced_sommerfeld_coefficient_mJ_per_K2_per_mol_of_atoms": 0.76, "density_g_per_cm3": 5.95, "volume_Å3_per_atom": 25.93, "magnetic_order": "none", "formation_energy_with_spin_orbit_eV_per_atom": -0.338, "band_gap_with_spin_orbit_eV": 0.0, "states_at_fermi_level_with_spin_orbit_per_eV_per_atom": 0.32, "dimensions_of_bonding": 3, "is_polar": false, "nearest_neighbours_Å": {"Ga–Ga": 2.49, "Ga–Sn": 2.84, "Sr–Sn": 3.59}, "neighbours": {"Sr": "8 Sn at 3.59 Å and 10 Ga (8 at 3.77 and 2 at 3.89 Å)", "Ga": "1 Ga at 2.49 Å, 4 Sn at 2.84 Å and 5 Sr (4 at 3.77 and 1 at 3.89 Å)", "Sn": "4 Ga at 2.84 Å, 4 Sn at 3.55 Å and 4 Sr at 3.59 Å"}, "lowest_mixture_of_other_formulas": [{"formula": "SrGa4", "space_group": "I4/mmm", "share_of_atoms": 0.5, "formation_energy_eV_per_atom": -0.479, "structure_is_from": "the Materials Project"}, {"formula": "SrSn2", "space_group": "P6_3mc", "share_of_atoms": 0.3, "formation_energy_eV_per_atom": -0.604, "structure_is_by_analogy": true}, {"formula": "Sn", "share_of_atoms": 0.2}], "energy_above_that_mixture_meV_per_atom": 83}, "structure": {"cell": {"a": 5.026, "c": 10.267}, "sites": [["Sr", "2a", 0, 0, 0], ["Ga", "4e", 0, 0, 0.3787], ["Sn", "4d", 0, 0.5, 0.25]], "relaxed_in": "r²SCAN", "before_relaxation": {"source": "a calculated one from the Alexandria database", "space_group": "I4/mmm", "cell": {"a": 5.062, "c": 10.428}, "sites": [["Sr", "2a", 0, 0, 0], ["Ga", "4e", 0, 0, 0.3793], ["Sn", "4d", 0, 0.5, 0.25]]}}, "notes_on_the_results": {"notes": ["No moments survive from a start with parallel spins."]}, "run_times": {"relaxation_and_ground_state": ["The learned potential PET-MAD, first guess at the structure, which DFT may not use (5 atoms): 10 s on 4 vCPUs (AMD EPYC).", "r²SCAN single point, 4 runs (5 atoms): from 6 s (75 k-points, spin-polarised) to 15 s (245 k-points, spin-polarised, light settings) on 4 vCPUs, summing to 42 s.", "r²SCAN relaxation (5 atoms, 288 k-points, 5 steps): 10 s on 4 vCPUs (AMD EPYC).", "r²SCAN relaxation (5 atoms, 800 k-points, 4 steps): 7 s on 16 vCPUs (AMD EPYC).", "r²SCAN single point with band energies (5 atoms, 400 k-points, bands at 153 k-points): 14 s on 4 vCPUs (AMD EPYC).", "r²SCAN single point with density of states (5 atoms, 147 k-points, 1,176-point k-mesh for the density of states): 10 s on 4 vCPUs (AMD EPYC).", "r²SCAN+SOC single point with density of states (5 atoms, 147 k-points, 1,176-point k-mesh for the density of states): 12 s on 16 vCPUs (AMD EPYC).", "Together these used 11 vCPU-minutes."]}}